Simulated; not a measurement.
{"formula": "TlCaScCl6", "space_group": "P-31c", "property": "electric field gradients and quadrupole couplings", "method": {"name": "r²SCAN+rVV10", "program": "dft", "known_error": "In our tests on 74 crystals, 83 quadrupole couplings of various elements lay typically 10% from the measured ones, and within 25% four times in five, though small ones can be far off."}, "notes": ["The gradients are for atoms at rest. Vzz is the tensor's principal value of largest size. A coupling is the size of eQVzz/h, for the isotope's tabulated quadrupole moment Q (Stone, IAEA, INDC(NDS)-0833, 2021).", "Spin–orbit coupling is left out, which can move the gradients at and beside Tl. In our tests it moved some heavy elements' by next to nothing, and Bi's in Bi₂Se₃ by over half.", "We haven't compared a gradient at Tl with measurement, so the known error doesn't cover it.", "The remaining notes are on the crystal's structure and ground state.", "The gap of a halide in r²SCAN+rVV10 is typically 25 to 35% too narrow, by our tests."], "caution": "Some of these results are doubtful; see the notes after them.", "values": {"sites": {"Tl": {"Vzz_1e21_V_per_m2": -0.72, "asymmetry": 0.0}, "Ca": {"Vzz_1e21_V_per_m2": 0.71, "asymmetry": 0.0, "isotope": "43Ca", "quadrupole_coupling_size_MHz": 0.702, "highest_NQR_line_MHz": 0.15}, "Sc": {"Vzz_1e21_V_per_m2": -0.29, "asymmetry": 0.0, "isotope": "45Sc", "quadrupole_coupling_size_MHz": 1.52, "highest_NQR_line_MHz": 0.326}, "Cl": {"Vzz_1e21_V_per_m2": 4.64, "asymmetry": 0.82, "Vzz_axis": "towards a neighbouring Sc", "isotope": "35Cl", "quadrupole_coupling_size_MHz": 9.18, "highest_NQR_line_MHz": 5.07}}}, "structure": {"cell": {"a": 6.867, "c": 13.063}, "sites": [["Tl", "2b", 0, 0, 0], ["Ca", "2c", "1/3", "2/3", 0.25], ["Sc", "2d", "2/3", "1/3", 0.25], ["Cl", "12i", 0.0247, 0.3876, 0.6382]], "relaxed_in": "r²SCAN+rVV10", "starting_structure": "a calculated one from the Alexandria database"}, "ground_state": {"method": "r²SCAN+rVV10", "program": "dft", "energy_above_hull_meV_per_atom": 22, "magnetic_order": "none"}, "notes_on_the_results": {"notes": ["By Löwdin's projections, Cl's p orbital along the axis of Vzz holds 1.77 electrons, and the two across it 1.86 each on average. These counts move charge from anions to cations, so they compare only between sites with like neighbours, and to about 0.03 electron. In our tests an imbalance of under 0.2 electron followed the gradient poorly.", "Where the asymmetry is near 1, Vzz's sign and axis say little."]}, "run_times": {"this_property": ["r²SCAN+rVV10 single point with electric field gradients (18 atoms, 75 k-points): 15 s on 4 vCPUs (AMD EPYC).", "r²SCAN+rVV10 single point (18 atoms, 75 k-points): 23 s on 4 vCPUs (AMD EPYC).", "Together these used 2.5 vCPU-minutes."]}}